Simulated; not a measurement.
{"formula": "C14H11Br2Cu2N5", "space_group": "P-1", "property": "spin–orbit splittings at the band edges", "method": {"name": "r²SCAN with spin–orbit coupling", "program": "dft", "known_error": "In our tests on 11 semiconductors with no atom heavier than tellurium, r²SCAN's split-off energies were typically 5% under the measured ones (in Carrier and Wei, arXiv:cond-mat/0403409), while its gaps are usually too narrow, and its spin splittings have had only one test against measurement (Sakano et al., arXiv:1205.3005)."}, "notes": ["The bands, and so the gap, were made self-consistent with spin–orbit coupling, with no atom moved.", "The crystal has an inversion, which with time reversal keeps every level twofold, so no band's spins are split.", "Coordinates of k are in the reciprocal axes of the conventional cell.", "The remaining notes are on the crystal's structure and ground state.", "r²SCAN binds monovalent Cu in halides too weakly against divalent Cu and the metal, by 0.3 to 0.5 eV for each Cu atom in our tests against measurement. So it makes the real CuCl, CuBr and CuI unstable, and halides with less Cu too stable.", "r²SCAN+rVV10 puts Cu's and Ag's filled d levels too high, so such a compound's gap is typically 0.6 to 1.1 eV too narrow, and can close."], "structure": {"cell": {"a": 7.19, "b": 9.895, "c": 11.354, "alpha": 71.45, "beta": 84.33, "gamma": 72.17}, "sites": [["Cu", "2i", 0.0189, 0.2366, 0.197], ["Cu", "2i", 0.2196, 0.3918, 0.0361], ["C", "2i", 0.0995, 0.6218, 0.5953], ["C", "2i", 0.0886, 0.0386, 0.7976], ["C", "2i", 0.1592, 0.1599, 0.7439], ["C", "2i", 0.1827, 0.9508, 0.6289], ["C", "2i", 0.1893, 0.8324, 0.5749], ["C", "2i", 0.2418, 0.177, 0.626], ["C", "2i", 0.2568, 0.0701, 0.5684], ["C", "2i", 0.2686, 0.7087, 0.4201], ["C", "2i", 0.2698, 0.8287, 0.459], ["C", "2i", 0.3678, 0.6865, 0.305], ["C", "2i", 0.4024, 0.805, 0.2078], ["C", "2i", 0.4367, 0.5444, 0.2907], ["C", "2i", 0.4561, 0.4748, 0.8139], ["C", "2i", 0.5088, 0.7761, 0.1059], ["N", "2i", 0.0028, 0.5251, 0.66], ["N", "2i", 0.0949, 0.9381, 0.7408], ["N", "2i", 0.1102, 0.7263, 0.6455], ["N", "2i", 0.1816, 0.6065, 0.4872], ["N", "2i", 0.415, 0.3619, 0.9042], ["H", "2i", 0.0472, 0.5294, 0.3868], ["H", "2i", 0.0745, 0.4535, 0.2651], ["H", "2i", 0.0199, 0.0223, 0.8885], ["H", "2i", 0.1442, 0.2408, 0.7923], ["H", "2i", 0.2935, 0.2731, 0.5797], ["H", "2i", 0.3214, 0.0813, 0.4767], ["H", "2i", 0.3338, 0.9137, 0.4022], ["H", "2i", 0.3494, 0.919, 0.2107], ["H", "2i", 0.4116, 0.4486, 0.362], ["H", "2i", 0.3982, 0.5842, 0.8264], ["H", "2i", 0.461, 0.1349, 0.9711], ["Br", "2i", 0.0894, 0.6576, 0.0188], ["Br", "2i", 0.3653, 0.1977, 0.2235]], "relaxed_in": "r²SCAN+rVV10", "starting_structure": "a measured one from the Crystallography Open Database"}, "values": {"r²SCAN_gap_without_the_coupling_eV": 0.5, "r²SCAN_gap_with_the_coupling_eV": 0.5, "valence_top_at": "zone-boundary point k = (0, 0.5, 0.5)", "conduction_bottom_at": "zone-boundary point k = (0, 0.5, 0.5)", "valence_spin_splitting_meV": 0, "valence_spin_splitting_coefficient_α_eV_Å": 0, "conduction_spin_splitting_meV": 0, "conduction_spin_splitting_coefficient_α_eV_Å": 0}, "ground_state": {"method": "r²SCAN+rVV10", "program": "dft", "energy_above_hull_meV_per_atom": 202, "magnetic_order": "none"}, "notes_on_the_results": {"notes": ["Without the coupling, neither edge is a threefold level that lies clear of the other bands, so no split-off energy is given.", "The remaining notes are on the crystal's structure and ground state.", "Its volume ends 5% smaller than in the measured structure from which it began. The calculation leaves out thermal and zero-point expansion."]}, "run_times": {"this_property": ["r²SCAN single point, 2 runs (68 atoms): 12 s (18 k-points) and 39 s (72 k-points) on 16 vCPUs (AMD EPYC).", "r²SCAN single point with band energies, 3 runs (68 atoms, 40 k-points): from 31 s (bands at 15 k-points) to 67 s (bands at 115 k-points) on 16 vCPUs (AMD EPYC), summing to 2.2 min.", "r²SCAN+SOC single point with band energies (68 atoms, 24 k-points, with a search for the band edges over many further k-points): 46 s on 16 vCPUs (AMD EPYC).", "Together these used 62 vCPU-minutes."]}}